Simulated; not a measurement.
{"formula": "Ca3Ga2P4", "space_group": "C2/c", "property": "point defect", "of": {"defect": "Ca on Ga's site"}, "method": {"name": "r²SCAN supercell at one k-point, searched from several starting structures in PBEsol, corrected for its size, and set against HSE06's band edges", "program": "VASP 6.6.1, with our DFT code for the band edges and the permittivity, and pydefect 0.10.1 for the correction", "known_error": "This sort of defect wasn't checked systematically, but donors' levels deeper than 0.1 eV were 0.4 eV from measured ones on average, and anion vacancies' 0.6 eV; formation energies were 0.5 eV off for Schottky and Frenkel pairs, nearly all in halides, and a like calculation of neutral oxygen vacancies was 0.8 eV off."}, "notes": ["Charges from +1 to −1 were calculated, in a supercell of 54 atoms whose images lie 9.9 Å apart. There, at one mean-value k-point, away from Γ, VASP relaxed eight defect structures with PBEsol, and then, with r²SCAN, the best at each charge that the defect held. A relaxation stops, often at its first step in the second functional, once it is predicted to gain under 4 meV more in the first or 8 meV in the second, and that gain is counted. One that runs out of steps may have up to 50 meV left. The size correction (after Kumagai and Oba) uses a static permittivity of 15 to 24 by axis.", "Only the nearest neighbours are listed, so longer bonds may be left out.", "The remaining notes are on the crystal's structure and ground state.", "The gap in r²SCAN is typically 20 to 30% too narrow, by our tests."], "values": {"host_band_gap_eV": 1.69, "stable_charges": [0, -1], "transition_levels": [{"charges": "0/-1", "above_valence_band_eV": 0.01, "below_conduction_band_eV": 1.67, "kind": "shallow acceptor"}], "formation_energy_with_fermi_level_at_valence_band_top_eV": {"+1": 2.75, "0": 1.99, "-1": 2.01}, "formation_energy_with_fermi_level_in_mid_gap_eV": 1.17, "growth_for_these_energies": {"favours_the_defect": "most", "chemical_potentials_from_elements_at_0_K_eV": {"Ca": -2.0, "Ga": -0.44}, "in_equilibrium_with": ["solid Ca₃GaP₃ (structure by analogy)", "solid Ca₅Ga₂P₆ (structure by analogy)"]}, "opposite_growth": {"chemical_potentials_from_elements_at_0_K_eV": {"Ca": -1.97, "Ga": -0.33}, "in_equilibrium_with": ["solid GaP from the Materials Project", "solid CaGa₂P₂ from the Materials Project"], "adds_to_formation_energy_eV": 0.07}}, "structure": {"cell": {"a": 12.619, "b": 9.851, "c": 6.454, "beta": 91.02}, "sites": [["Ca", "4e", 0, 0.1004, 0.25], ["Ca", "8f", 0.1215, 0.3728, 0.9759], ["Ga", "8f", 0.2026, 0.1213, 0.5918], ["P", "8f", 0.1141, 0.3279, 0.4785], ["P", "8f", 0.1539, 0.088, 0.9382]], "relaxed_in": "r²SCAN", "starting_structure": "a calculated one from the Materials Project"}, "ground_state": {"method": "r²SCAN", "program": "our DFT code", "energy_above_hull_meV_per_atom": 0, "magnetic_order": "none"}, "notes_on_the_results": {"notes": ["Aligned by the mean electrostatic potential, HSE06's valence-band top lies 0.22 eV below r²SCAN's, and its conduction-band bottom 0.15 eV above r²SCAN's, whose gap is 1.31 eV with the supercell's settings. Unless it is said below, a deep level stays put while those edges move, so its depth changes by that edge's shift.", "The level (0/−1) is shallow: no deeper state of its hole was found by a search that began in PBEsol, and a hydrogen-like model with a calculated band mass of 0.35 free-electron masses binds it by roughly 0.014 eV. No positive state was found to be stable in the gap (though the crossing (+1/−1) lies only 0.37 eV inside the valence band).", "At a charge of −1, it has 4 P at 2.66 to 2.69 Å and 1 Ga at 2.95 Å, where Ga had 4 P at 2.35 to 2.43 Å and 1 Ga at 3.05 Å.", "At a charge of +1 it or the atoms near it can rearrange, but the best such structure that was found misses being stable by 0.76 eV where it comes nearest: it has 5 P at 2.58 to 3.04 Å, 1 Ga at 2.76 Å and 1 Ca at 3.14 Å, where Ga had 4 P at 2.35 to 2.43 Å, and lies 1.3 Å off the site, and one P atom has moved 0.9 Å towards the defect's site."]}, "run_times": {"this_property": ["Our DFT code, r²SCAN single point (18 atoms, 24 k-points): 9 s on 4 vCPUs (AMD EPYC).", "Our DFT code, HSE06 single point with band energies (18 atoms, 50 k-points, bands at 3 k-points): 3.1 min on 32 vCPUs (AMD EPYC).", "Our DFT code, r²SCAN single point with band energies (18 atoms, 50 k-points, bands at 4 k-points): 15 s on 4 vCPUs (AMD EPYC).", "Our DFT code, r²SCAN DFPT Γ-point phonons, permittivity and Born charges with their ground state (18 atoms, 72 k-points, further k-points of its own for the field's response): 3.2 min on 16 vCPUs (AMD EPYC).", "pydefect, finite-size charge corrections, 10 runs: 2 to 3 s each on 4 vCPUs (Intel Xeon), summing to 23 s.", "Its runs, timed or not, include those on the perfect crystal, and any on an element, but not those behind its hull of competing phases."]}}